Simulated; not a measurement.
{"property": "adsorption energy", "adsorbate": "XeF2", "adsorbate_name": "xenon difluoride", "adsorbate_formula": "F2Xe", "surface": "bare CoSi₂(111), ending in a Si–Co–Si trilayer", "series": ["Adsorption of fluorinating gases on bare CoSi₂(111), ending in a Si–Co–Si trilayer, changing the gas", "Adsorption of XeF2 on bare silicides and aluminides, changing the compound"], "definition": "The energy of the slab with one adsorbate, less those of the relaxed clean slab and the free adsorbate, so that a negative one means binding. It has no zero-point, thermal or spin–orbit term.", "method": "Plane-wave PAW DFT, with a dipole correction and Gaussian smearing of 0.2 eV, extrapolated to none. r²SCAN+rVV10 relaxed the slabs at a cutoff of 570 eV with a shifted 3×3 mesh. rev-vdW-DF2 and vdW-DF2 each relaxed the lowest structure and its references again, with no search of its own (so a looser form may be lower in it) and with the slab scaled to its own lattice, at 510 eV (570 for vdW-DF2). The free adsorbate is in a box, at Γ with 0.01 eV of smearing. The DFT code's cutoffs are the middle of a smooth edge, and its single points have its search for lower electronic states. The slab's runs have no spin.", "slab": "The slab was cut from the bulk crystal, with 3 Si–Co–Si trilayers. The lowest is held at the bulk's places. Its cell has 54 Si and 27 Co, and one adsorbate on one side, which is 0.91 per nm².", "search": "The learned potential PET-MAD with D3 and another learned potential proposed poses from 208 starts and 24 further moves. DFT took a few steps in 18 trials, and went on to relax 8. The search was for the whole molecule, and didn't look for its reactions, whose products may lie much lower. Starts were put in contact, so a barrier may lie between the gas and a structure here.", "known_errors": "This sort of face wasn't checked against measurements. On others r²SCAN+rVV10 mostly bound small adsorbates too strongly, with mean errors of 23% for atoms, radicals and CO on bare metals, 31% for other molecules there and 41% on bare conducting compounds. Against the RPA on its own structures, on Cu, Ru, Mo and TiN, r²SCAN+rVV10 bound molecules more strongly by 0.42 eV on average (44%, in 38 cases), and atoms and radicals by 0.45 eV (12%, in 17). rev-vdW-DF2 did so by 21% and 13%. In 70 random cases, two searches that were at least as thorough as this one differed by over 0.05 eV in five (by up to 1.2 eV, or about 50%), and in a sixth only one of them found a minimum with the molecule whole. So a lower structure is missed in a few per cent or more. In 25 cases, 1.3 to 2 times the area moved the energy by 0.02 eV on average (1%), and 0.19 at most. On ten metallic faces two more held layers moved CO's and O's energies by 0.06 eV on average (2%), and by 0.13 at most.", "outcome": "No start stayed whole when DFT relaxed it, even one that began with no bond to the surface, so there is no value for the whole adsorbate. The rest is for the lowest product of those starts or of the same at other sites, which needn't be the lowest that there is.", "energy_of_that_product_eV": {"r²SCAN+rVV10": -6.95, "rev-vdW-DF2": -6.36, "vdW-DF2": -6.48}, "agreement": "The 3 functionals agree on the sign. They span 0.59 eV, or 8% of r²SCAN+rVV10's value.", "in_r²SCAN+rVV10": {"geometry": {"about": "A bond here is a distance within 0.4 Å of the sum of two covalent radii, or 0.3 Å with H.", "binding": "It is split into Xe (with no bond to the surface) and 2 × F (bonded to the surface's Si). Within the adsorbate 2 Xe–F bonds opened.", "bonds_to_the_surface": {"adsorbate F (which had bonds to 1 Xe) to surface Si": {"ang": [1.61, 1.61], "bond_index_ICOBI": [0.62, 0.62]}}, "height_of_its_lowest_F_over_the_outermost_Si_ang": 1.57, "largest_move_in_the_slab_but_for_H_ang": {"Co": 0.25}, "shortest_distance_to_its_periodic_images_ang": 7.7}, "rVV10's_term_within_the_whole_eV": -0.2, "bader_charges_e": {"net_on_the_adsorbate's_atoms": -1.73, "at_its_closest_bonds_before_and_after": {"adsorbate F (which had bonds to 1 Xe)": [-0.6, -0.88], "surface Si": [0.41, 1.18]}}, "dipole_of_the_free_adsorbate_debye": 0.0, "work_function_clean_and_covered_eV": [5.33, 5.45], "structure": {"about": "In Å, from the slab's nearest atom, with z along the outward normal.", "cell_ang": [[11.259, 0.0, 0.0], [-5.629, 9.75, 0.0], [0.0, 0.0, 29.0]], "adsorbate": ["Xe 1.85 -2.51 3.57", "F 0.09 0.02 1.60", "F 3.65 0.02 1.61"], "nearest_atoms_of_the_slab": ["Si 0.00 0.00 0.00", "Si 3.75 0.00 0.00", "Co 1.88 1.08 -0.83", "Co -0.01 -2.21 -0.70", "Co 3.76 -2.21 -0.70", "Co -1.89 1.08 -0.69", "Co 5.65 1.08 -0.69", "Si 1.88 -1.12 -1.29", "Si -0.03 2.18 -1.36", "Si 3.79 2.18 -1.36", "Si 1.88 -3.29 -0.03", "Si -1.89 -1.11 -1.33", "Si 5.65 -1.11 -1.33"]}}, "as_the_other_functionals_relaxed_it": {"rev-vdW-DF2": {"lattice_longer_by_percent": 0.8, "bond_from_its_F_to_Si_ang": 1.62}, "vdW-DF2": {"lattice_longer_by_percent": 3.1, "bond_from_its_F_to_Si_ang": 1.64}}, "orbital_levels_from_the_vacuum_eV": {"about": "An empty level within 1.2 eV of the vacuum is left out.", "r²SCAN+rVV10": {"free_adsorbate": {"highest_filled": -8.55, "lowest_empty": -3.85}}}, "runs_below": "They are those on the slab with its adsorbate, and any that ran out of memory. The references' had like inputs, and are left out with their warnings. The first steps were stopped after six on purpose, which the DFT code can call a failure.", "run_times": ["relaxations with a learned potential, and not DFT (84 atoms): 19 s on one shared H100.", "search for poses with the learned potential PET-MAD-S 1.6.0 and D3 (84 atoms): 1,526 s on 16 vCPUs (AMD EPYC).", "r²SCAN+rVV10 first steps from several poses in the DFT code, 5 runs (84 atoms): 797 to 3,584 s each on 8 vCPUs (AMD EPYC, Intel Xeon).", "r²SCAN+rVV10 relaxation, 8 runs (84 atoms): 253 to 2,111 s each on 8 vCPUs (AMD EPYC, Intel Xeon).", "r²SCAN+rVV10 single point, 2 runs (84 atoms): 574 to 902 s each on 8 vCPUs (AMD EPYC, Intel Xeon).", "rev-vdW-DF2 relaxation (84 atoms): 455 s on 8 vCPUs (Intel Xeon).", "rev-vdW-DF2 single point (84 atoms): 184 s on 8 vCPUs (Intel Xeon).", "vdW-DF2 relaxation (84 atoms): 283 s on 8 vCPUs (AMD EPYC).", "vdW-DF2 single point (84 atoms): 100 s on 8 vCPUs (AMD EPYC)."]}